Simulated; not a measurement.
{"formula": "MoPdPt", "space_group": "Pmmn", "property": "plasma frequency and Fermi velocity", "method": {"name": "r²SCAN", "program": "The DFT code and BoltzTraP2 26.3.1", "known_error": "In our tests on 28 metals, its plasma frequencies missed the measured ones by 13% in the median and were mostly too high, most of all in the magnets Fe and FeSn, at 1.7 and 2.6 times the measured."}, "notes": ["BoltzTraP2 interpolated the bands from 392 irreducible k-points. The sums over the Fermi surface are at 300 K, without spin–orbit coupling. The plasma frequency is Drude's, unscreened. All electrons are taken to have one mean free path λ, which isn't calculated. Correlations that make electrons heavier are left out."], "values": {"plasma_frequency_eV": 5.43, "rms_fermi_velocity_1e5_m_per_s": 5.02, "resistivity_times_mean_free_path_1e-16_ohm_m2": 9.05, "lowest_plasma_frequency_eV": 3.95, "highest_plasma_frequency_eV": 6.99, "resistivity_times_mean_free_path_along_best_axis_1e-16_ohm_m2": 5.74, "resistivity_times_mean_free_path_along_worst_axis_1e-16_ohm_m2": 17.2}, "structure": {"origin_choice": 2, "cell": {"a": 2.755, "b": 3.945, "c": 8.263}, "sites": [["Mo", "2a", 0.25, 0.25, 0.2486], ["Pd", "2a", 0.25, 0.25, 0.5815], ["Pt", "2a", 0.25, 0.25, 0.9099]], "relaxed_in": "r²SCAN", "starting_structure": "a calculated one from the Open Quantum Materials Database"}, "ground_state": {"method": "r²SCAN", "program": "dft", "energy_above_hull_meV_per_atom": 14, "magnetic_order": "none"}, "notes_on_the_results": {"notes": ["The plasma frequency is 6.99 eV along a, 4.89 along b and 3.95 along c, with a root mean square of 5.43. On their own k-mesh, these sums have 0.67 states per eV and atom at the Fermi level.", "The resistivity times λ is 5.74 × 10⁻¹⁶ Ω m² along a, 10.1 along b and 17.2 along c, with a harmonic mean of 9.05.", "The remaining notes are on the crystal's structure and ground state.", "The crystal lies 14 meV per atom above another structure of this formula, one from OQMD in space group Imm2."]}, "run_times": {"this_property": ["r²SCAN single point with band energies, 2 runs (6 atoms, 480 k-points): 23 s (bands at 153 k-points) and 32 s (bands at 320 k-points) on 4 vCPUs (Intel Xeon).", "r²SCAN single point with band energies (6 atoms, 480 k-points, bands at 392 k-points): 8 s on 16 vCPUs (Intel Xeon).", "BoltzTraP2, band interpolation and Boltzmann transport, 2 runs (6 atoms, 8 bands): 11 s (153 irreducible k-points) and 14 s (392 irreducible k-points) on 4 vCPUs (AMD EPYC).", "Together these used 7.5 vCPU-minutes."]}}